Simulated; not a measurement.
{"formula": "CuCd(SeO3)2", "space_group": "P2_1/c", "property": "a calculation that gave no result", "of": "relaxed structure and ground state", "method": {"name": "MS2", "program": "VASP 6.6.1", "in_general": "The crystal is relaxed with density functional theory in VASP, a plane-wave PAW code, using MS2, a meta-GGA functional, with spin. DFT starts from a learned potential's guess (PET-MAD or PET-OMat) where that lies near the starting structure, and from the starting structure too where the guess goes far. A few collinear magnetic orders are tried wherever a moment survives, and the relaxation keeps the starting symmetry unless such an order lowers it. All this is at 0 K, for perfectly ordered crystals, without zero-point energy, spin–orbit coupling, a Hubbard U or long-range dispersion forces. VASP gives the energies, forces and stresses, and our own optimiser moves the atoms and the cell, with the stress corrected for the finite cutoff. In our tests, runs on one structure settled in states up to 0.17 eV per atom apart, and volumes were up to 8% too small."}, "notes": ["Its times may leave out other runs that it had begun."], "structure": {"relaxed_in": null, "starting_structure": "a measured one from the Crystallography Open Database", "before_relaxation": {"space_group": "P2_1/c", "cell": {"a": 7.515, "b": 10.394, "c": 7.257, "beta": 94.4}, "sites": [["Cu", "4e", 0.1835, 0.0819, 0.4769], ["Cd", "4e", 0.2396, 0.0497, 0.0134], ["Se", "4e", 0.0676, 0.7201, 0.7462], ["Se", "4e", 0.4468, 0.6071, 0.1975], ["O", "4e", 0.0433, 0.6198, 0.9278], ["O", "4e", 0.0477, 0.6139, 0.5687], ["O", "4e", 0.139, 0.2109, 0.2787], ["O", "4e", 0.2882, 0.011, 0.7123], ["O", "4e", 0.3685, 0.0144, 0.3305], ["O", "4e", 0.4866, 0.6382, 0.424]]}}, "notes_on_the_results": {"notes": ["It was stopped before it finished."]}, "run_times": {"this_calculation": ["The learned potential PET-MAD, first guess at the structure, which DFT may not use (40 atoms): 17 s on 4 vCPUs (AMD EPYC).", "VASP, MS2 single point (40 atoms, 8 k-points, spin-polarised, light settings): 9.0 min on 16 vCPUs (AMD EPYC).", "The learned potential PET-OMat, finite-difference Hessian to precondition DFT's relaxation (40 atoms): 15 s on 4 vCPUs (Intel Xeon).", "VASP, MS2 relaxation, unfinished (40 atoms, 8 k-points, spin-polarised): 5.0 h on 32 vCPUs (AMD EPYC).", "Together these used 162 vCPU-hours."]}}